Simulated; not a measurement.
{"material": "amorphous Hf₄₆Si₃₀Zr₁₅Y₉ oxide", "family": "amorphous high-κ oxides", "design": {"base": "Hf", "second": "Zr", "second_percent": 15, "third": "Y", "third_percent": 9, "fourth": "Si", "fourth_percent": 30, "nitrogen": 0}, "nominal_atomic_percent": {"Hf": 15.57, "O": 66.16, "Si": 10.15, "Y": 3.05, "Zr": 5.08}, "method": "One cell of this glass, which learned potentials quenched from the melt and DFT then relaxed. One cell's values scatter about the glass's. Springs kept the hot anions from pairing. So fast a quench leaves more disorder than a real glass has, and the composition may really crystallise or unmix. VASP then calculated the cells in r²SCAN+rVV10 at one k-point, without spin. A cell counts as relaxed if no force is over 0.15 eV/Å. A learned potential proposes how the ions follow a strain or a field, and directions in which it slides are pinned. That can leave one cell's modulus a fifth too high. The moduli are Voigt's averages, an upper bound. Neighbours are counted within 1.32 times the cation's usual distance to its three nearest anions, and their means are over the cations. The mean bond length averages each kind of bond's median. The formation energy is from the elements' crystals and molecules, whose runs had their own cutoff and k-meshes, with no correction. The electrons' responses are plain r²SCAN's. The spectrum is of independent electrons on a finer mesh, with the empty bands raised by HSE06's shift. Tauc's line is fitted where α is 30,000 to 200,000 per cm, and no gap is given where it ends well below the cells' lowest transitions. The index is at 633 nm, from ε∞ in a finite field, with that spectrum's dispersion.", "check_against_measurements": {"summary": "Against measurements on dense films and bulk glasses of oxides and oxynitrides, this method's mean error, and its root-mean-square error in a change, were: density 1% low and 5% (45 cases); Young's modulus 18% low and 21% (29 cases); index 1% high and 3% (34 cases); dielectric constant κ 3% low and 37% (76 cases); Tauc gap 13% low and 23% (31 cases, and 1 with no value). Over amorphous materials of all sorts, they were 1% high and 2% for 50 bond lengths, and 1% high and 13% for 53 coordination numbers. No formation energy or thermal conductivity was compared.", "properties": {"density": {"bar": "met", "least_change_taken_as_resolved": "12%"}, "Young's modulus": {"bar": "missed, with an error in a change of 21% (23% among films), against a bar of 11% and 64% for predicting no change", "least_change_taken_as_resolved": "26%"}, "refractive index": {"bar": "missed, with an error in a change of 4.1% among films, against a bar of 3.5% and 19% for predicting no change", "least_change_taken_as_resolved": "7%"}, "dielectric constant κ": {"bar": "missed, with an error in a change of 37% (45% among films), against a bar of 15% and 90% for predicting no change", "least_change_taken_as_resolved": "57%"}, "Tauc gap": {"bar": "missed, with an error in a change of 23%, against a bar of 9% and 39% for predicting no change", "least_change_taken_as_resolved": "26%"}, "mean bond length": {"bar": "missed, with an error in a change of 2.7% among films, against a bar of 2% and 22% for predicting no change", "least_change_taken_as_resolved": "4%"}, "mean coordination number": {"bar": "missed, with an error in a change of 13% (15% among films), against a bar of 10% and 69% for predicting no change", "least_change_taken_as_resolved": "17%"}}}, "atoms_in_the_cell": {"Hf": 15, "O": 66, "Si": 10, "Y": 4, "Zr": 5}, "density_g_per_cm3": 6.201, "youngs_modulus_gpa": 95.093, "mean_coordination": 5.735, "mean_bond_length_angstrom": 2.053, "formation_energy_ev_per_atom": -3.496, "static_dielectric_constant": 15.16, "refractive_index": 1.907, "tauc_gap_ev": 5.641, "bulk_modulus_gpa": 79.37, "shear_modulus_gpa": 36.565, "electronic_dielectric_constant": 3.545, "hse06_gap_between_levels_at_gamma_ev": 5.352, "failures": [], "structure_from_the_learned_potential": {"cubic_cell_side_angstrom": 10.897, "positions_angstrom": {"Hf": [[4.886, 7.628, 3.649], [8.609, 5.809, 1.731], [2.311, 5.877, 4.748], [7.549, 7.278, 9.482], [9.754, 5.561, 4.678], [0.855, 3.943, 1.974], [3.186, 5.573, 10.144], [0.913, 9.449, 5.769], [7.285, 2.26, 1.137], [4.011, 0.434, 0.641], [2.998, 0.238, 7.767], [1.812, 7.962, 8.404], [2.517, 8.552, 1.766], [4.493, 8.11, 6.864], [3.865, 0.152, 4.464]], "O": [[1.421, 6.098, 9.155], [8.111, 9.714, 5.017], [8.664, 8.3, 8.138], [7.351, 5.384, 9.089], [6.405, 3.177, 7.305], [8.815, 7.173, 0.268], [10.559, 0.402, 1.794], [4.184, 6.625, 5.318], [0.311, 8.401, 9.779], [0.431, 2.363, 3.391], [7.942, 1.088, 6.45], [4.096, 10.07, 6.393], [9.254, 7.282, 3.194], [5.757, 6.42, 2.341], [9.748, 6.141, 8.817], [9.088, 2.492, 2.027], [3.458, 9.311, 8.743], [2.314, 4.297, 3.341], [1.643, 1.871, 7.558], [7.004, 4.706, 0.982], [3.528, 9.294, 3.514], [10.28, 4.995, 2.734], [7.86, 5.186, 3.63], [9.061, 3.177, 7.592], [6.535, 2.869, 2.967], [9.74, 4.829, 0.349], [6.707, 8.759, 10.76], [0.519, 6.89, 4.349], [2.361, 7.993, 6.341], [0.069, 7.857, 7.083], [5.93, 8.082, 8.352], [7.527, 2.674, 10.094], [5.853, 0.145, 4.555], [0.546, 7.778, 1.716], [1.997, 10.5, 0.995], [0.02, 3.628, 9.351], [5.874, 8.439, 5.388], [2.977, 6.945, 3.006], [5.527, 4.23, 4.701], [8.056, 3.392, 5.232], [8.291, 10.61, 9.688], [1.953, 0.235, 5.384], [0.369, 0.723, 10.041], [0.213, 9.321, 3.858], [2.852, 4.416, 6.147], [1.434, 2.249, 0.822], [3.213, 1.039, 9.747], [4.231, 4.685, 1.031], [5.582, 0.019, 10.028], [1.292, 9.989, 7.774], [6.356, 8.913, 3.053], [5.176, 2.181, 0.697], [3.666, 2.246, 4.831], [7.225, 0.3, 1.127], [3.409, 3.75, 9.315], [4.36, 1.727, 7.407], [3.738, 1.028, 2.565], [8.933, 6.376, 6.27], [10.119, 10.523, 6.414], [3.681, 6.859, 8.508], [4.299, 9.385, 0.961], [2.886, 7.555, 0.054], [0.39, 4.584, 5.381], [1.565, 5.184, 0.572], [9.351, 0.928, 4.203], [5.345, 6.427, 10.556]], "Si": [[6.608, 9.618, 4.461], [7.047, 10.368, 10.633], [0.811, 0.687, 0.695], [7.003, 3.916, 4.112], [10.039, 1.504, 2.879], [9.602, 7.122, 7.508], [8.87, 0.131, 5.521], [7.843, 2.694, 6.706], [5.597, 5.546, 1.017], [10.744, 7.906, 3.191]], "Y": [[4.285, 3.125, 2.733], [1.424, 2.654, 5.446], [5.36, 2.314, 9.301], [10.109, 10.11, 8.757]], "Zr": [[4.52, 3.379, 6.267], [8.884, 4.104, 9.363], [0.046, 6.528, 10.594], [4.712, 8.401, 10.057], [1.578, 2.596, 9.415]]}}, "structure_relaxed_by_dft": {"cubic_cell_side_angstrom": 10.893, "positions_angstrom": {"Hf": [[4.883, 7.624, 3.648], [8.605, 5.805, 1.732], [2.302, 5.907, 4.768], [7.537, 7.278, 9.484], [9.752, 5.592, 4.668], [0.853, 3.959, 1.971], [3.198, 5.576, 10.136], [0.921, 9.425, 5.748], [7.261, 2.269, 1.147], [4.006, 0.437, 0.649], [2.983, 0.232, 7.757], [1.815, 7.95, 8.387], [2.51, 8.553, 1.764], [4.506, 8.111, 6.86], [3.857, 0.157, 4.46]], "O": [[1.436, 6.09, 9.139], [8.123, 9.704, 4.981], [8.676, 8.292, 8.151], [7.35, 5.381, 9.076], [6.402, 3.136, 7.314], [8.816, 7.161, 0.262], [10.54, 0.428, 1.793], [4.194, 6.627, 5.321], [0.32, 8.395, 9.765], [0.428, 2.386, 3.389], [7.949, 1.053, 6.47], [4.087, 10.06, 6.382], [9.232, 7.298, 3.178], [5.762, 6.384, 2.356], [9.76, 6.122, 8.81], [9.066, 2.52, 2.044], [3.457, 9.303, 8.723], [2.308, 4.312, 3.341], [1.628, 1.869, 7.555], [7.003, 4.681, 0.979], [3.513, 9.292, 3.517], [10.297, 5.039, 2.725], [7.881, 5.17, 3.634], [9.061, 3.162, 7.595], [6.506, 2.884, 2.974], [9.742, 4.816, 0.354], [6.7, 8.746, 10.775], [0.506, 6.933, 4.348], [2.365, 7.958, 6.321], [0.074, 7.834, 7.069], [5.934, 8.088, 8.354], [7.522, 2.659, 10.098], [5.85, 0.141, 4.543], [0.544, 7.773, 1.703], [1.99, 10.496, 1.006], [0.019, 3.626, 9.362], [5.883, 8.439, 5.379], [2.975, 6.946, 3.01], [5.533, 4.255, 4.737], [8.04, 3.349, 5.232], [8.293, 10.594, 9.702], [1.963, 0.232, 5.401], [0.375, 0.715, 10.036], [0.213, 9.353, 3.824], [2.847, 4.429, 6.138], [1.448, 2.249, 0.825], [3.214, 1.037, 9.739], [4.228, 4.681, 1.008], [5.575, 10.889, 10.039], [1.29, 9.962, 7.75], [6.343, 8.901, 3.037], [5.167, 2.181, 0.698], [3.667, 2.249, 4.831], [7.211, 0.302, 1.146], [3.419, 3.757, 9.288], [4.345, 1.713, 7.401], [3.725, 1.03, 2.569], [8.909, 6.366, 6.271], [10.126, 10.487, 6.397], [3.696, 6.866, 8.512], [4.288, 9.383, 0.977], [2.897, 7.546, 0.057], [0.401, 4.621, 5.368], [1.575, 5.175, 0.555], [9.355, 0.949, 4.219], [5.37, 6.437, 10.556]], "Si": [[6.614, 9.611, 4.442], [7.048, 10.354, 10.65], [0.808, 0.693, 0.699], [6.995, 3.918, 4.127], [10.027, 1.527, 2.887], [9.6, 7.107, 7.506], [8.876, 0.119, 5.516], [7.84, 2.665, 6.712], [5.602, 5.535, 1.013], [10.721, 7.932, 3.172]], "Y": [[4.255, 3.136, 2.734], [1.423, 2.676, 5.446], [5.346, 2.295, 9.297], [10.109, 10.11, 8.749]], "Zr": [[4.515, 3.382, 6.279], [8.876, 4.092, 9.37], [0.053, 6.519, 10.58], [4.709, 8.412, 10.055], [1.585, 2.603, 9.412]]}}, "run_times": ["melt and quench on the learned potential PET-MAD-S 1.6 (with VASP's single points, to correct its pressure), 6 runs (98 to 101 atoms): 6,835 to 7,837 s each on 4 vCPUs (AMD EPYC).", "r²SCAN+rVV10 relaxation in VASP, 6 runs (98 to 101 atoms): 371 to 627 s each on 16 vCPUs (AMD EPYC, Intel Xeon).", "r²SCAN response to a field in VASP, 4 runs (98 to 100 atoms): 738 to 2,245 s each on 16 vCPUs (AMD EPYC, Intel Xeon).", "r²SCAN+rVV10 force constants in VASP, 4 runs (98 to 100 atoms): 590 to 827 s each on 16 vCPUs (AMD EPYC, Intel Xeon).", "r²SCAN+rVV10 elastic constants in VASP, 6 runs (98 to 101 atoms): 963 to 1,398 s each on 16 vCPUs (AMD EPYC).", "HSE06 levels in VASP, 4 runs (98 to 100 atoms): 136 to 272 s each on 16 vCPUs (AMD EPYC, Intel Xeon).", "r²SCAN optical spectrum in VASP, 4 runs (98 to 100 atoms): 583 to 840 s each on 16 vCPUs (AMD EPYC)."]}